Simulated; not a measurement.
{"material": "amorphous SiO₂/largely crystalline HfO₂ with an oxide layer of 50% Be and 50% Tm", "family": "dipole layers between amorphous silica and largely crystalline hafnia", "design": {"dopant": "Be", "codopant": "Tm", "share": 50}, "added_cations_1e14_per_cm2": {"Be": 3.63, "Tm": 3.63}, "method": "Learned potentials made this structure. NEP89 quenched the two films, and PET-MAD relaxed them, and then, with every mass set to 25 u, melted the middle of the stack at 5000 K, held it at 3200 K for 4.5 ps, cooled it to 1400 K in 9 ps and then to 100 K, and relaxed it. r²SCAN in our DFT code at 500 eV (PAW, Γ point, dipole correction) then relaxed it for up to 12 steps, towards 0.12 eV/Å. Atoms tagged 0 stayed where the potentials put them, and those tagged 2 moved as one body. The undoped stacks' and crystalline oxides' values were calculated beforehand in our DFT code, with the same PAW files. A threshold shift is the vacuum step of a blank, which is the same stack with a layer of HfO₂, less this stack's. The learned potential is poor for open 4f shells, so it melted Lu in place of Tm, and only the DFT relaxation tells the two apart. There Tm is trivalent, with its 4f electrons held in the core, so their levels are left out of the gap.", "check_against_measurements": "This method missed its check: for six elements, differences between mean shifts were 0.32 V off, where 0.25 was allowed and predicting no change gives 0.44. That supports a large change's direction, and not its size. The other quantities are unchecked. No measured shift was compared for Be. No measured shift was compared for Tm.", "limits": "There is no silicon channel, gate metal or fixed charge, and the layer was put at the interface by hand. The potentials have no explicit long-range electrostatics. PET-MAD's energies favour large dipoles more than r²SCAN's do, so it probably exaggerates differences between layers. The slab's free faces can set its gap. The melt's height is fixed by an assumed volume for each oxide, which the added thickness mostly repeats.", "note": "This is one small glass. Its step scatters from glass to glass by 0.6 to 1.2 V, depending on the layer, so only the mean of many is a prediction. A state's shares are as our DFT code divides it among the atoms, and another division would give other shares.", "caution": "Some of these results are doubtful; see the notes after them.", "zero_of_the_shifts": "The blank only adds HfO₂ to HfO₂, which should shift nothing, yet its vacuum step lies 0.26 ± 0.05 V from that of the stack with no layer, for an unknown cause. So the zero of these shifts is unsure by about that much, and those from the blank were mostly more negative than the measured ones. This layer's mean shift is negative from the blank and positive from the stack with no layer, so the calculation doesn't show which way it moves a threshold.", "threshold_shift_of_all_cells_V": {"mean": -0.06, "standard_error": 0.083, "cells": 127, "mean_from_the_stack_with_no_layer": 0.203}, "r2SCAN": {"vacuum_step_hafnia_less_silica_eV": -1.539, "slab_gap_eV": 3.944, "highest_filled_state_shares": {"Si": 0.02, "O": 0.95, "Hf": 0.01, "Tm": 0.01, "Be": 0.02}, "lowest_empty_state_shares": {"Si": 0.0, "O": 0.39, "Hf": 0.61, "Tm": 0.0, "Be": 0.0}, "threshold_shift_V": 0.147, "largest_force_left_eV_per_angstrom": 0.116, "dopants": {"Be": {"effective_coordination_number": 2.95, "oxygen_bond_angstrom": 1.546, "share_of_its_oxygens_on_Si": 0.17, "share_of_its_oxygens_on_Hf": 0.83}, "Tm": {"effective_coordination_number": 4.93, "oxygen_bond_angstrom": 2.195, "share_of_its_oxygens_on_Si": 0.53, "share_of_its_oxygens_on_Hf": 0.47}}, "Si_O_Si_bridges": 44, "oxygens_on_one_Si": 8, "O_O_bonds": 0}, "structure_from_the_learned_potentials": {"cell_angstrom": [10.5, 10.5, 28.0], "elements": "Si O O O O O O O O O Si Si O Si O O O O O Si O O Si Si Si O O Si O O O O O Si Si Si Si O O O Si O Si O O Si O Si O O O O O O O Si Si O O Si O Si Si O O Si O O O O O Si Hf Hf O Hf Hf O O O Hf O Hf O O O O O O O O O O O Hf Hf O O O O O O O O O O O Hf O O O Hf O Hf Hf O Hf O O Hf O Hf Hf O O Hf O O Hf O O Hf Hf O Hf O O O Hf O Hf O O Hf O Tm O O O Tm Be Tm O Be Be Tm O O O Be O O", "tags": "010010000000111110100001100110100011110101010110101010110010011000011110111212122212222222211122112221121221121212111212122211122111212111121221111111111111111111", "positions_angstrom": [[1.001, 0.464, 6.081], [0.692, 9.465, 10.038], [0.733, 9.462, 5.454], [10.414, 1.648, 5.74], [2.541, 6.742, 16.239], [9.079, 9.995, 8.418], [3.467, 5.588, 7.293], [7.79, 6.24, 5.093], [2.524, 7.428, 5.468], [0.857, 7.606, 7.406], [3.625, 1.691, 6.545], [9.263, 5.832, 5.676], [8.218, 0.893, 12.029], [4.72, 7.563, 13.244], [4.927, 2.551, 14.416], [7.314, 3.982, 12.222], [7.31, 6.555, 11.384], [1.061, 4.887, 7.643], [0.242, 10.278, 12.717], [0.24, 6.236, 8.036], [2.949, 3.075, 7.032], [9.174, 3.035, 7.773], [0.988, 7.881, 5.804], [7.978, 5.088, 11.289], [3.634, 2.979, 10.442], [4.939, 6.402, 5.145], [7.831, 2.153, 5.715], [9.104, 1.827, 11.018], [0.22, 6.384, 9.638], [4.55, 7.909, 7.225], [4.942, 2.293, 9.714], [6.599, 3.22, 7.773], [0.977, 0.293, 7.687], [2.572, 4.368, 7.906], [3.031, 5.123, 12.457], [0.021, 0.018, 8.997], [0.336, 6.317, 11.235], [7.424, 8.976, 10.264], [10.41, 6.859, 5.083], [5.502, 8.307, 11.987], [3.802, 6.824, 6.26], [7.93, 2.289, 9.95], [9.294, 2.764, 6.149], [8.034, 4.75, 9.656], [5.089, 1.95, 5.877], [6.448, 7.773, 10.81], [2.792, 3.927, 9.431], [7.906, 3.385, 8.75], [9.893, 2.877, 11.936], [3.947, 0.714, 7.778], [4.47, 10.273, 10.138], [9.305, 6.053, 7.3], [10.238, 1.262, 9.974], [6.349, 5.993, 7.255], [1.503, 5.259, 11.762], [3.678, 0.282, 11.475], [7.565, 9.588, 8.749], [6.233, 4.165, 5.318], [0.616, 7.756, 11.9], [6.339, 5.727, 5.648], [6.504, 0.295, 8.523], [5.017, 0.776, 9.004], [1.018, 9.331, 11.637], [2.498, 0.951, 5.633], [7.126, 8.416, 7.73], [6.422, 2.822, 6.186], [9.533, 4.225, 5.424], [9.538, 5.531, 11.853], [5.605, 7.218, 9.532], [3.968, 4.046, 11.639], [2.59, 9.655, 11.865], [5.906, 7.376, 7.96], [1.969, 2.985, 18.72], [8.495, 2.82, 18.791], [0.565, 8.05, 14.996], [8.804, 7.051, 22.488], [5.409, 8.47, 18.662], [1.8, 8.306, 20.904], [5.029, 9.69, 17.079], [1.803, 0.331, 21.098], [3.552, 9.718, 21.387], [5.302, 8.306, 20.906], [5.212, 2.984, 18.817], [0.056, 5.902, 22.911], [3.552, 3.095, 22.858], [8.803, 5.579, 21.102], [0.053, 8.341, 22.86], [5.301, 3.055, 20.902], [7.049, 3.094, 22.858], [7.052, 8.344, 22.863], [3.554, 0.654, 22.912], [2.559, 3.564, 16.703], [3.71, 9.403, 19.268], [1.327, 1.233, 17.864], [3.553, 4.466, 21.387], [0.053, 9.716, 21.39], [7.484, 6.334, 15.911], [3.618, 4.256, 19.286], [0.053, 3.093, 22.856], [7.052, 0.654, 22.917], [1.803, 3.056, 20.902], [3.677, 1.718, 18.692], [10.436, 3.431, 18.873], [3.553, 5.904, 22.914], [7.156, 7.085, 18.791], [8.802, 8.306, 20.906], [5.305, 0.33, 21.098], [10.461, 10.398, 17.106], [10.146, 0.388, 15.141], [5.302, 5.58, 21.099], [6.958, 4.229, 19.285], [7.052, 9.716, 21.392], [8.16, 8.01, 14.157], [1.804, 7.051, 22.486], [3.346, 5.46, 17.36], [6.711, 1.67, 18.689], [3.08, 2.692, 14.95], [8.802, 0.33, 21.103], [5.714, 6.578, 14.005], [5.303, 1.801, 22.486], [7.209, 9.588, 19.122], [8.802, 1.802, 22.487], [5.302, 7.051, 22.488], [7.051, 5.905, 22.912], [1.567, 5.139, 18.295], [9.428, 7.292, 15.55], [1.712, 9.274, 16.924], [0.053, 0.654, 22.913], [1.804, 1.803, 22.485], [9.748, 6.624, 17.665], [10.313, 9.524, 19.148], [3.146, 10.497, 17.632], [7.051, 4.467, 21.387], [8.476, 4.141, 17.296], [0.054, 4.467, 21.386], [1.328, 2.124, 14.028], [4.165, 8.708, 14.198], [10.244, 5.214, 15.227], [8.906, 8.169, 18.77], [1.805, 5.581, 21.095], [10.411, 4.872, 17.187], [3.549, 8.345, 22.857], [8.802, 3.055, 20.903], [6.759, 5.55, 17.556], [2.563, 4.43, 13.839], [6.413, 2.121, 12.926], [4.734, 0.667, 12.62], [4.898, 6.7, 17.87], [5.234, 4.222, 17.198], [8.649, 10.091, 13.717], [7.537, 0.42, 18.404], [0.342, 3.985, 13.369], [2.861, 1.685, 11.054], [1.774, 8.017, 15.932], [7.007, 6.973, 14.57], [4.999, 10.484, 14.831], [6.982, 0.613, 14.395], [8.892, 1.036, 17.914], [3.588, 6.603, 12.53], [0.606, 0.759, 13.962], [8.986, 8.903, 16.861], [3.297, 0.866, 15.79]]}, "structure_after_r2SCAN": {"cell_angstrom": [10.5, 10.5, 28.0], "elements": "Si O O O O O O O O O Si Si O Si O O O O O Si O O Si Si Si O O Si O O O O O Si Si Si Si O O O Si O Si O O Si O Si O O O O O O O Si Si O O Si O Si Si O O Si O O O O O Si Hf Hf O Hf Hf O O O Hf O Hf O O O O O O O O O O O Hf Hf O O O O O O O O O O O Hf O O O Hf O Hf Hf O Hf O O Hf O Hf Hf O O Hf O O Hf O O Hf Hf O Hf O O O Hf O Hf O O Hf O Tm O O O Tm Be Tm O Be Be Tm O O O Be O O", "tags": "010010000000111110100001100110100011110101010110101010110010011000011110111212122212222222211122112221121221121212111212122211122111212111121221111111111111111111", "positions_angstrom": [[1.001, 0.464, 6.081], [0.698, 9.405, 9.975], [0.733, 9.462, 5.454], [10.414, 1.648, 5.74], [2.557, 6.592, 15.985], [9.079, 9.995, 8.418], [3.467, 5.588, 7.293], [7.79, 6.24, 5.093], [2.524, 7.428, 5.468], [0.857, 7.606, 7.406], [3.625, 1.691, 6.545], [9.263, 5.832, 5.676], [8.244, 0.802, 11.924], [4.678, 7.507, 13.177], [5.01, 2.496, 14.295], [7.319, 3.982, 12.197], [7.341, 6.548, 11.369], [1.061, 4.887, 7.643], [0.263, 10.222, 12.599], [0.24, 6.236, 8.036], [2.949, 3.075, 7.032], [9.174, 3.035, 7.773], [0.988, 7.881, 5.804], [8.001, 5.078, 11.275], [3.635, 2.922, 10.398], [4.939, 6.402, 5.145], [7.831, 2.153, 5.715], [9.115, 1.777, 10.955], [0.186, 6.374, 9.626], [4.55, 7.909, 7.225], [4.964, 2.256, 9.707], [6.599, 3.22, 7.773], [0.977, 0.293, 7.687], [2.572, 4.368, 7.906], [3.056, 5.068, 12.37], [0.029, -0.01, 8.976], [0.353, 6.265, 11.207], [7.426, 8.965, 10.258], [10.41, 6.859, 5.083], [5.521, 8.292, 11.986], [3.802, 6.824, 6.26], [7.924, 2.266, 9.926], [9.294, 2.764, 6.149], [8.051, 4.744, 9.647], [5.089, 1.95, 5.877], [6.46, 7.756, 10.8], [2.791, 3.899, 9.421], [7.906, 3.385, 8.75], [9.859, 2.83, 11.889], [3.947, 0.714, 7.778], [4.481, 10.211, 10.086], [9.305, 6.053, 7.3], [10.273, 1.247, 9.935], [6.349, 5.993, 7.255], [1.528, 5.191, 11.673], [3.68, 0.217, 11.409], [7.565, 9.588, 8.749], [6.233, 4.165, 5.318], [0.66, 7.696, 11.857], [6.339, 5.727, 5.648], [6.504, 0.295, 8.523], [5.022, 0.75, 8.986], [1.048, 9.259, 11.559], [2.498, 0.951, 5.633], [7.126, 8.416, 7.73], [6.422, 2.822, 6.186], [9.533, 4.225, 5.424], [9.562, 5.492, 11.847], [5.609, 7.201, 9.532], [4.001, 3.977, 11.589], [2.616, 9.571, 11.784], [5.906, 7.376, 7.96], [2.008, 2.827, 18.48], [8.54, 2.644, 18.536], [0.576, 7.955, 14.769], [8.851, 6.84, 22.234], [5.453, 8.29, 18.423], [1.847, 8.094, 20.65], [5.092, 9.536, 16.861], [1.85, 0.12, 20.845], [3.6, 9.506, 21.134], [5.349, 8.094, 20.652], [5.248, 2.816, 18.556], [0.103, 5.69, 22.658], [3.6, 2.884, 22.605], [8.85, 5.368, 20.848], [0.1, 8.13, 22.607], [5.348, 2.844, 20.649], [7.096, 2.882, 22.604], [7.099, 8.133, 22.61], [3.601, 0.443, 22.658], [2.587, 3.409, 16.493], [3.751, 9.208, 19.023], [1.368, 1.062, 17.66], [3.6, 4.255, 21.134], [0.1, 9.505, 21.136], [7.546, 6.156, 15.69], [3.668, 4.091, 19.04], [0.1, 2.882, 22.603], [7.099, 0.443, 22.663], [1.85, 2.845, 20.649], [3.714, 1.551, 18.474], [10.473, 3.292, 18.658], [3.6, 5.693, 22.661], [7.195, 6.906, 18.55], [8.849, 8.095, 20.652], [5.352, 0.119, 20.844], [10.525, 10.226, 16.898], [10.182, 0.345, 14.995], [5.349, 5.369, 20.845], [6.991, 4.045, 19.033], [7.099, 9.505, 21.138], [8.156, 7.886, 13.98], [1.851, 6.84, 22.232], [3.367, 5.319, 17.112], [6.737, 1.502, 18.373], [3.149, 2.571, 14.758], [8.849, 0.118, 20.849], [5.658, 6.525, 13.959], [5.35, 1.59, 22.232], [7.249, 9.424, 18.87], [8.85, 1.591, 22.234], [5.349, 6.84, 22.234], [7.098, 5.694, 22.658], [1.613, 4.991, 18.078], [9.462, 7.148, 15.328], [1.773, 9.121, 16.682], [0.1, 0.443, 22.659], [1.851, 1.592, 22.232], [9.787, 6.486, 17.454], [10.376, 9.322, 18.918], [3.194, 10.34, 17.417], [7.098, 4.256, 21.134], [8.525, 3.969, 17.058], [0.101, 4.256, 21.133], [1.391, 2.031, 13.844], [4.038, 8.617, 14.118], [10.284, 5.113, 15.052], [8.929, 8.015, 18.528], [1.852, 5.37, 20.842], [10.444, 4.742, 17.0], [3.596, 8.134, 22.604], [8.849, 2.844, 20.65], [6.787, 5.374, 17.314], [2.612, 4.371, 13.752], [6.469, 2.06, 12.812], [4.736, 0.605, 12.547], [4.938, 6.539, 17.62], [5.259, 4.065, 16.946], [8.691, 9.982, 13.592], [7.57, 0.254, 18.142], [0.397, 3.916, 13.264], [2.859, 1.618, 10.987], [1.838, 7.897, 15.65], [7.024, 6.848, 14.403], [5.064, 10.353, 14.692], [7.036, 0.528, 14.267], [8.952, 0.848, 17.724], [3.606, 6.55, 12.378], [0.632, 0.699, 13.814], [9.009, 8.761, 16.625], [3.363, 0.754, 15.606]]}, "notes_on_the_results": {"known_limit": "Where our DFT code holds a lanthanide's 4f shell in the core, it uses pslibrary's PAW files with an added f projector. That projector was set by agreement with VASP, so a repeat in VASP isn't wholly independent. "}, "run_times": ["melt and quench of 2 cells with the learned potential PET-MAD, 64 runs (162 atoms): 2,083 to 5,245 s each on 4 vCPUs (AMD EPYC, Intel Xeon).", "r²SCAN relaxation in our DFT code, 128 runs (162 atoms): 116 to 1,040 s each on 16 vCPUs (AMD EPYC, Intel Xeon).", "HSE06 single point in our DFT code, 4 runs (162 atoms): 441 to 1,067 s each on 16 vCPUs (AMD EPYC, Intel Xeon)."]}